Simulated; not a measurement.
{"formula": "GdTl3", "space_group": "Pm-3m", "property": "relaxed structure and formation energy", "method": {"name": "r²SCAN", "program": "our DFT code", "known_error": "On alloys and other crystals with few anions or none in our tests, it missed measured formation enthalpies by 0.05 eV per atom and volumes by 1.5% on average. Its competing phases and elements may have used one too. Put on one zero, their energies agreed within 0.13 meV per atom in nine of ten, but about one magnetic run in fifty ended in another state."}, "notes": ["A learned potential took the relaxation's first steps, and DFT finished it. No distortion of lower symmetry was looked for, except any that an order of spins or orbitals brings, so the crystal may be unstable against one.", "The values with spin–orbit coupling rest on a further run, with no atom moved and the spins started along c. All the others leave it out. In our tests on six compounds, our DFT code and VASP differed by 0.01 eV per atom on average in the coupling's effect on the formation energy.", "The hull is built from a list of measured and predicted phases of these elements, in the same method. Most of those were relaxed by a learned potential and then loosely by DFT, which in a few left the potential's cell as it was.", "Without spin–orbit coupling, which lowers free atoms of Tl, Pb, Bi and Po, the cohesive energy is too high.", "The states at the Fermi level are averaged over about 0.1 eV.", "The formation energy is relative to ferromagnetic hcp Gd and hcp Tl.", "r²SCAN can choose the wrong magnetic order in a metal."], "values": {"formation_energy_eV_per_atom": -0.3, "energy_above_hull_meV_per_atom": 0, "cohesive_energy_eV_per_atom": 2.87, "band_gap_eV": 0.0, "states_at_fermi_level_per_eV_per_atom": 0.52, "unenhanced_sommerfeld_coefficient_mJ_per_K2_per_mol_of_atoms": 1.23, "density_g_per_cm3": 11.94, "volume_Å3_per_atom": 26.77, "magnetic_order": "antiferromagnetic", "kind_of_order_is_decided_in_this_method": true, "net_moment_μB_per_formula_unit": 0.0, "formation_energy_with_spin_orbit_eV_per_atom": -0.345, "band_gap_with_spin_orbit_eV": 0.0, "states_at_fermi_level_with_spin_orbit_per_eV_per_atom": 0.6, "dimensions_of_bonding": 3, "is_polar": false, "nearest_neighbours_Å": {"Gd–Tl": 3.36}, "neighbours": {"Gd": "12 Tl at 3.36 Å [cuboctahedron]", "Tl": "4 Gd at 3.36 Å and 8 Tl at 3.36 Å [cuboctahedron]"}, "lowest_mixture_of_other_formulas": [{"formula": "Gd3Tl7", "space_group": "Cmmm", "share_of_atoms": 0.833, "formation_energy_eV_per_atom": -0.335, "structure_is_from": "OQMD"}, {"formula": "Tl", "share_of_atoms": 0.167}], "energy_above_that_mixture_meV_per_atom": -21}, "measured": ["Measured at an unlisted temperature: a = 4.690 Å (Atti della Accademia Nazionale dei Lincei, Classe di Scienze Fisiche, Matematiche e Naturali, Rendiconti, Serie 8 29, 62, 1960; COD 1523857). The relaxed volume is 3.8% larger.", "The measured melting point is 1263 K, from the phase diagram (assessed by the Alloy Phase Diagram Program).", "Measured: formation enthalpy -35.22 kcal/mol (AuCu3 type, 298 K, DTA).", "Measured: formation enthalpy -35.22 kcal/mol, or -0.3818 eV/atom (AuCu3 type, 298 K, DTA).", "Measured: volume 25.79 Å³/atom (diffraction)."], "structure": {"cell": {"a": 4.749}, "sites": [["Gd", "1a", 0, 0, 0], ["Tl", "3c", 0, 0.5, 0.5]], "relaxed_in": "r²SCAN", "before_relaxation": {"source": "a measured one from the Crystallography Open Database", "space_group": "Pm-3m", "cell": {"a": 4.69}, "sites": [["Gd", "1a", 0, 0, 0], ["Tl", "3c", 0, 0.5, 0.5]]}}, "notes_on_the_results": {"notes": ["Learned potentials relaxed some other structures of this formula and put them higher, and DFT didn't calculate them. The nearest is in space group P6_3/mmc, and is estimated to lie about 70 meV per atom higher.", "The relaxed crystal is itself among the listed phases, one from the Materials Project, and the Materials Project or the COD lists a sample in its space group."]}, "run_times": {"relaxation_and_ground_state": ["Our DFT code, r²SCAN single point, 7 runs (spin-polarised): from 6 s (4 atoms, 5×5×5 k-mesh) to 17 s (8 atoms, 432 k-points) on 4 vCPUs (AMD EPYC), summing to 70 s.", "Our DFT code, r²SCAN relaxation (4 atoms, 500 k-points, spin-polarised, 4 steps): 8 s on 4 vCPUs (AMD EPYC).", "Our DFT code, r²SCAN relaxation (4 atoms, 2,048 k-points, spin-polarised, 4 steps): 7 s on 16 vCPUs (AMD EPYC).", "Our DFT code, r²SCAN single point (8 atoms, 432 k-points, spin-polarised): 27 s on 16 vCPUs (AMD EPYC).", "Our DFT code, r²SCAN single point with band energies (8 atoms, 432 k-points, bands at 128 k-points, spin-polarised): 16 s on 16 vCPUs (AMD EPYC).", "Our DFT code, r²SCAN single point with density of states (8 atoms, 108 k-points, 864-point k-mesh for the density of states, spin-polarised): 9 s on 16 vCPUs (AMD EPYC).", "Our DFT code, r²SCAN+SOC single point with density of states (8 atoms, 108 k-points, 864-point k-mesh for the density of states): 2.0 min on 16 vCPUs (AMD EPYC).", "Together these used 53 vCPU-minutes."]}}